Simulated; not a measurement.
{"formula": "Rb2TbHoTe4", "space_group": "P2/m", "property": "electric field gradients and quadrupole couplings", "method": {"name": "r²SCAN+rVV10", "program": "our DFT code", "known_error": "In our tests on 74 crystals, 83 quadrupole couplings of various elements lay typically 10% from the measured ones, and within 25% four times in five, though small ones can be far off."}, "notes": ["The gradients are for atoms at rest. Vzz is the tensor's principal value of largest size. A coupling is the size of eQVzz/h, for the isotope's tabulated quadrupole moment Q (Stone, IAEA, INDC(NDS)-0833, 2021). A site's number counts its element's sites in the structure's order.", "Spin–orbit coupling is left out, which can move the gradients at and beside Te. In our tests it moved some heavy elements' by next to nothing, and Bi's in Bi₂Se₃ by over half.", "Any hyperfine field from the 4f moments of Tb and Ho is left out.", "The remaining notes are on the crystal's structure and ground state.", "Tb and Ho are calculated as trivalent, with their 4f electrons held in the core, so those moments and levels are left out. Their PAW files are pslibrary's, regenerated with an added f projector that was set by agreement with VASP.", "The gap in r²SCAN+rVV10 is typically 20 to 30% too narrow, by our tests.", "With spin–orbit coupling a gap in r²SCAN+rVV10 is usually too narrow, so it needn't be nearer the real one than the gap without.", "The ground state's values with spin–orbit coupling are our DFT code's without it, plus the changes that VASP finds in r²SCAN, since our DFT code can't add it with our PAW files that hold 4f electrons in the core."], "caution": "Some of these results are doubtful; see the notes after them.", "values": {"sites": {"Rb1": {"Vzz_1e21_V_per_m2": -3.5, "asymmetry": 0.02, "Vzz_axis": "at 46° to its shortest bond (to Te)", "isotope": "87Rb", "quadrupole_coupling_size_MHz": 11.3, "highest_NQR_line_MHz": 5.65}, "Rb2": {"Vzz_1e21_V_per_m2": -3.58, "asymmetry": 0.02, "Vzz_axis": "at 45° to its shortest bond (to Te)", "isotope": "87Rb", "quadrupole_coupling_size_MHz": 11.6, "highest_NQR_line_MHz": 5.78}, "Tb": {"Vzz_1e21_V_per_m2": null}, "Ho": {"Vzz_1e21_V_per_m2": null}, "Te1": {"Vzz_1e21_V_per_m2": 0.83, "asymmetry": 0.29}, "Te2": {"Vzz_1e21_V_per_m2": -0.92, "asymmetry": 0.84}}}, "structure": {"cell": {"a": 7.753, "b": 4.476, "c": 8.821, "beta": 107.03}, "sites": [["Rb", "1a", 0, 0, 0], ["Rb", "1e", 0.5, 0.5, 0], ["Tb", "1f", 0, 0.5, 0.5], ["Ho", "1g", 0.5, 0, 0.5], ["Te", "2m", 0.2359, 0, 0.702], ["Te", "2n", 0.2682, 0.5, 0.2989]], "relaxed_in": "r²SCAN+rVV10", "starting_structure": "a calculated one from the Alexandria database"}, "ground_state": {"method": "r²SCAN+rVV10", "program": "our DFT code", "energy_above_hull_meV_per_atom": 0, "magnetic_order_without_4f_moments": "none"}, "notes_on_the_results": {"notes": ["In 10²¹ V/m², Vzz comes out as +0.45 (asymmetry 0.63) at Tb and +0.31 (asymmetry 0.37) at Ho. That isn't given as a value, since the 4f electrons are frozen as a round shell, which leaves out their own gradient.", "Where the asymmetry is near 1, Vzz's sign and axis say little.", "The remaining notes are on the crystal's structure and ground state.", "The ground state's band edges weren't searched for again with spin–orbit coupling, so its gap with that may be too wide."]}, "run_times": {"this_property": ["Our DFT code, r²SCAN+rVV10 single point with electric field gradients (8 atoms, 140 k-points): 30 s on 4 vCPUs (Intel Xeon)."]}}